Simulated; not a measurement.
{"title": "H* + H* → H₂(g), at neighbouring atoms of two dimers in one row (Si–H and Si–H) on Si(001)-2×1, with one Ga atom in the nearest like top site that isn't bonded to the site", "sort": "recombinative desorption", "process": "epitaxy on Si from the vapour, or its doping, pretreatment or contamination", "equation": "H* + H* → H₂(g)", "surface": "Si(001)-2×1, with one Ga atom in the nearest like top site that isn't bonded to the site: rows of dimers, eight to a cell. It is clean but for the reacting site. The site is neighbouring atoms of two dimers in one row (Si and Si), which each bear H. In the equation, * marks a group on the surface.", "series": [{"series": "recombinative desorption, as a guest atom changes (reaction: H* + H* → H₂(g); crystal: Si; face: (001)-2×1; cover of the other sites: none; at neighbouring atoms of two dimers in one row (Si–H and Si–H))", "what_changes": "a guest atom", "here": "with one Ga atom in the nearest like top site that isn't bonded to the site"}, {"series": "recombinative desorption, as the site changes (reaction: H* + H* → H₂(g); crystal: Si; face: (001)-2×1; cover of the other sites: none; a guest atom: with one Ga atom in the nearest like top site that isn't bonded to the site)", "what_changes": "the site", "here": "at neighbouring atoms of two dimers in one row (Si–H and Si–H)"}, {"series": "recombinative desorption, as the reaction changes (crystal: Si; face: (001)-2×1; cover of the other sites: none; site: neighbouring atoms of two dimers in one row; a guest atom: with one Ga atom in the nearest like top site that isn't bonded to the site)", "what_changes": "the reaction", "here": "H* + H* → H₂(g), at neighbouring atoms of two dimers in one row (Si–H and Si–H)"}, {"series": "recombinative desorption, as the cover of the other sites changes (reaction: H* + H* → H₂(g); crystal: Si; face: (001)-2×1; a guest atom: with one Ga atom in the nearest like top site that isn't bonded to the site; at neighbouring atoms of two dimers in one row (Si–H and Si–H))", "what_changes": "the cover of the other sites", "here": "none"}], "method": {"slab": "The slab has 7 atomic layers, and was built at the bulk's r²SCAN+rVV10 lattice constants. Its lowest two layers are held, as is the underside's ending of H. The top's reconstruction and cover were chosen, and weren't tested against others. For this record DFT relaxed all but the 64 held atoms of the slab's 146 (GaSi₁₁₁H₃₄), in a periodic cell of 15.37 by 15.37 Å at 90° (2.36 nm²) that is 22.5 Å high.", "dft": "Plane-wave PAW DFT in our DFT code, with a cutoff of 510 eV (around which the plane waves fade out), the single k-point (0.25, 0.25), Gaussian smearing of 0.02 eV and a dipole correction. Each gas is one molecule in a box, at the same cutoff. Structures were converged on r²SCAN+rVV10's own forces, to 0.03 eV/Å unless a doubt says otherwise, by our optimiser, in which a learned potential only chooses the next point. Each energy is then a single point with a search for lower electronic states, magnetic ones included. The values in HSE06-D3(BJ), rev-vdW-DF2 and RPBE are such single points on r²SCAN+rVV10's structures, and not those methods' own minima or saddles. RPBE has no dispersion term, so can put a state that dispersion binds, as it does a large adsorbed molecule, far too high.", "search": "Paths were searched with the potential PET-MAD (PET-MAD-S 1.6, learned from r²SCAN without spin), with D3(BJ) added. From 1 choice of reacting atoms it relaxed 97 poses with the bonds half made, tried to climb from 3 of them to saddles, and drove the bonds from 10 other starts, and found 13 paths, repeats included. One of the lowest paths was then tried in DFT. Each saddle has a negative curvature in DFT, and was followed down on both sides. A lower path, or another reaction altogether, may exist.", "zero_point_terms": "They are harmonic, from the vibrations of 9 atoms at and around the reacting bonds, with all the others held. Each is for r²SCAN+rVV10's own states, and needn't suit a method whose value is between others.", "warnings": "The optimiser's points go through the program's interface for dynamics, which can warn of a trajectory's energy whenever the search jumps to an unrelated structure. A real change of electronic state at a given structure shows against its single point, and is then listed as a doubt."}, "known_errors": ["This sort of step missed our check against measurements. Against 6 measured barriers to the desorption of H₂ from Si, Ge and diamond, and of HCl and HBr from Ge, with zero-point terms added and the lowest of our mechanisms for each, r²SCAN+rVV10 was off by 0.33 eV on average (15% of their mean size), and too high in 4. On the same structures the error was 0.34 eV (15%) in HSE06-D3(BJ), 0.43 eV (19%) in rev-vdW-DF2, 0.49 eV (21%) in RPBE. Of 8 differences over 0.3 eV between those cases, r²SCAN+rVV10 had the right sign in 8, and was off by 0.63 eV (39%) on average. Most of the references rest on desorption peaks with an assumed prefactor, and are uncertain by about 15%. The largest misses, on diamond, are each for one mechanism. ", "In 94 random steps of this kind, a second search with two to four times the tries found a path more than 0.1 eV lower, or one with no barrier, in 6, where barriers averaged 1.0 eV. Six slower ones hadn't ended, and neither search can find a mechanism that wasn't among its routes.", "On our structures, mostly of non-metals, VASP's single points repeated 133 of r²SCAN+rVV10's barriers to 0.008 eV on average (1% of their mean size), and 159 reaction energies to 0.012 eV (1%). A finer k-mesh moved such values by under 0.01 eV on average (under 1%), and by 0.17 eV at most.", "Energies are electronic ones, extrapolated to no smearing, with no zero-point, thermal or entropy terms and no spin–orbit coupling. They hold for this slab and coverage, and the slab's size wasn't varied for this case."], "doubts": ["Some of these results are doubtful; see the notes after them."], "reacting_bonds": {"site_and_mechanism": "the two groups join and leave", "bonds_to_form": ["H145–H146"], "bonds_to_break": ["Si11–H145", "Si15–H146"]}, "outcome": "One saddle was found on the path.", "values": [{"quantity": "barrier", "definition": "The energy of the saddle less that of the surface before the step.", "eV": {"r²SCAN+rVV10": 2.24, "HSE06-D3(BJ)": 2.21, "rev-vdW-DF2": 1.99, "RPBE": 2.04}, "agreement": "The slab's 3 methods with dispersion span 0.25 eV, or 11% of r²SCAN+rVV10's value.", "zero_point_term_to_add_eV": {"r²SCAN+rVV10": -0.1}}, {"quantity": "reverse barrier", "definition": "The energy of the saddle less that of the path's end.", "eV": {"r²SCAN+rVV10": 0.11, "HSE06-D3(BJ)": 0.1, "rev-vdW-DF2": 0.03, "RPBE": 0.1}, "agreement": "The slab's 3 methods with dispersion span 0.08 eV, or 73% of r²SCAN+rVV10's value.", "zero_point_term_to_add_eV": {"r²SCAN+rVV10": 0.03}}, {"quantity": "reaction energy", "definition": "The energy of the products apart less that of the surface before the step. It's negative where the step releases energy. The surface after is the lowest of 3 relaxed forms.", "eV": {"r²SCAN+rVV10": 1.96, "HSE06-D3(BJ)": 1.88, "rev-vdW-DF2": 1.51, "RPBE": 1.38}, "agreement": "The slab's 3 methods with dispersion agree on the sign, and span 0.45 eV, or 23% of r²SCAN+rVV10's value. RPBE, without dispersion, has the same sign as r²SCAN+rVV10.", "zero_point_term_to_add_eV": {"r²SCAN+rVV10": -0.17}}, {"quantity": "reaction energy before anything leaves", "definition": "The energy of the path's end less that of the surface before the step.", "eV": {"r²SCAN+rVV10": 2.14, "HSE06-D3(BJ)": 2.11, "rev-vdW-DF2": 1.97}, "zero_point_term_to_add_eV": {"r²SCAN+rVV10": -0.13}}, {"quantity": "desorption energy of what leaves", "definition": "The energy of the products apart less that of the path's end. It includes the surface's relaxation afterwards, and no barrier to it was searched for.", "eV": {"r²SCAN+rVV10": -0.18, "HSE06-D3(BJ)": -0.23}, "zero_point_term_to_add_eV": {"r²SCAN+rVV10": -0.04}}], "rate_constants": {"about": "log₁₀ of rates in s⁻¹ over one saddle at one site, by harmonic transition-state theory. Each takes its method's energies, and r²SCAN+rVV10's quantum vibrations of the atoms that the zero-point terms cover, with those under 50 cm⁻¹ raised to that. The spread is that of the methods with dispersion. It isn't the whole error, since tunnelling, other paths, anharmonic motion and the other atoms' entropy are left out. None is given where a barrier is too low for the theory, or from a molecule that the method binds by under 3kT. They haven't been checked against measurements, and aren't rates of growth or etching.", "tables": [{"of": "From the surface before the step over the saddle.", "rates": [{"celsius": 400, "log10_per_second": {"r²SCAN+rVV10": -2.3, "HSE06-D3(BJ)": -2.1, "rev-vdW-DF2": -0.4, "RPBE": -0.8}, "spread_in_decades": 1.9}, {"celsius": 600, "log10_per_second": {"r²SCAN+rVV10": 1.5, "HSE06-D3(BJ)": 1.6, "rev-vdW-DF2": 2.9, "RPBE": 2.6}, "spread_in_decades": 1.4}, {"celsius": 800, "log10_per_second": {"r²SCAN+rVV10": 3.9, "HSE06-D3(BJ)": 4.0, "rev-vdW-DF2": 5.0, "RPBE": 4.8}, "spread_in_decades": 1.1}, {"celsius": 1000, "log10_per_second": {"r²SCAN+rVV10": 5.5, "HSE06-D3(BJ)": 5.6, "rev-vdW-DF2": 6.5, "RPBE": 6.3}, "spread_in_decades": 1.0}]}]}, "notes": ["HSE06-D3(BJ)'s values are less sure, since the program warned of the surface before the step, the saddle, the path's end and the surface after the step (dispersion reference change)."], "states": {"about": "All of these are r²SCAN+rVV10's, unless a key names another method. An atom's number is its place in the cell, and a bonded neighbour is any atom within about 1.3 times the sum of the covalent radii, which at a saddle can be a mere contact. Energies count from the surface before the step, with any arriving gas far away. An imaginary wavenumber is from DFT's curvature along a direction that the optimiser's model gave, so its size is a lower limit. Stiff vibrations are the harmonic ones above 1300 cm⁻¹, of the atoms around the reacting bonds alone. Bader's charges are left out where their basins were doubtful, and on a slab with covalent bonds between like atoms, where their signs can mislead. Löwdin's are on another scale, and are too positive by the electrons that their orbitals miss, as their mean shows. Atoms' moments are Hirshfeld's. A slab's gap and edges are those of the whole thin slab at its k-points, surface states and underside included, so they aren't the material's own. Those points omit Γ, so they can overstate even the slab's gap, and serve only to compare states. Where a molecule has no bound empty level, its LUMO is a state of its box. The dipole is the whole cell's, and is positive where its positive end is on top.", "in_order": [{"state": "the surface before the step", "is": "a minimum", "energy_eV": 0.0, "lengths_Å": {"H145–H146": 3.79, "Si11–H145": 1.49, "Si15–H146": 1.49}, "stiff_vibrations_per_cm": [2166, 2169], "bonded_neighbours_Å": {"Si11": "H145 1.49, Si23 2.34, Si27 2.34, Si12 2.40", "Si15": "H146 1.49, Si31 2.34, Si27 2.34, Si16 2.39", "H145": "Si11 1.49", "H146": "Si15 1.49"}, "loewdin_charges_e": {"Si11": 0.18, "Si15": 0.17, "H145": -0.04, "H146": -0.04, "mean of all atoms": 0.04}, "moments_muB": {"cell": 1.0, "Si16": 0.56, "Si12": -0.54}, "gap_eV": {"r²SCAN+rVV10": 0.53, "HSE06-D3(BJ)": 0.89}, "band_edges_from_the_vacuum_eV": {"r²SCAN+rVV10": {"highest_filled": -5.08, "lowest_empty": -4.55}, "HSE06-D3(BJ)": {"highest_filled": -5.22, "lowest_empty": -4.34}}, "dipole_e_Å": -0.1}, {"state": "the path's start", "is": "a minimum", "energy_eV": 0.0, "lengths_Å": {"H145–H146": 3.8, "Si11–H145": 1.49, "Si15–H146": 1.49}}, {"state": "the saddle", "is": "a saddle", "energy_eV": 2.24, "lengths_Å": {"H145–H146": 0.81, "Si11–H145": 2.23, "Si15–H146": 2.22}, "angles_deg": {"Si11–H145–H146": 130, "Si15–H146–H145": 130}, "imaginary_wavenumber_per_cm": 293, "stiff_vibrations_per_cm": [3046], "bonded_neighbours_Å": {"Si11": "Si27 2.31, Si23 2.33, Si12 2.36", "Si15": "Si27 2.32, Si31 2.34, Si16 2.37", "H145": "H146 0.81", "H146": "H145 0.81"}, "loewdin_charges_e": {"Si11": 0.07, "Si15": 0.02, "H145": 0.01, "H146": 0.02, "mean of all atoms": 0.04}, "moments_muB": {"cell": 1.0, "Si16": 0.53, "Si12": -0.5, "Si15": -0.18}, "gap_eV": {"r²SCAN+rVV10": 0.49, "HSE06-D3(BJ)": 0.83}, "dipole_e_Å": -0.12}, {"state": "the path's end", "is": "a minimum", "energy_eV": 2.14, "lengths_Å": {"H145–H146": 0.75, "Si11–H145": 3.21, "Si15–H146": 3.13}, "stiff_vibrations_per_cm": [4347], "bonded_neighbours_Å": {"Si11": "Si23 2.31, Si27 2.32, Si12 2.33", "Si15": "Si31 2.32, Si27 2.32, Si16 2.33", "H145": "H146 0.75", "H146": "H145 0.75"}, "loewdin_charges_e": {"Si11": 0.04, "Si15": 0.03, "H145": 0.03, "H146": 0.03, "mean of all atoms": 0.04}, "moments_muB": {"cell": 1.0, "Si16": 0.48, "Si15": -0.43}, "gap_eV": {"r²SCAN+rVV10": 0.5, "HSE06-D3(BJ)": 0.85}, "dipole_e_Å": -0.12}, {"state": "the surface after the step", "is": "a minimum", "bonded_neighbours_Å": {"Si11": "Si23 2.31, Si27 2.31, Si12 2.33", "Si15": "Si16 2.35, Si27 2.37, Si31 2.37"}, "loewdin_charges_e": {"Si11": 0.24, "Si15": -0.12, "mean of all atoms": 0.04}, "moments_muB": {"cell": 1.0, "Si8": 0.57}, "gap_eV": {"r²SCAN+rVV10": 0.56, "HSE06-D3(BJ)": 0.92}, "band_edges_from_the_vacuum_eV": {"r²SCAN+rVV10": {"highest_filled": -5.21, "lowest_empty": -4.65}, "HSE06-D3(BJ)": {"highest_filled": -5.36, "lowest_empty": -4.44}}, "dipole_e_Å": -0.23}, {"state": "the leaving gas", "is": "a molecule of H₂", "lengths_Å": {"H145–H146": 0.74}, "stiff_vibrations_per_cm": [4428], "bonded_neighbours_Å": {"H145": "H146 0.74", "H146": "H145 0.74"}, "loewdin_charges_e": {"H145": 0.04, "H146": 0.04, "mean of all atoms": 0.04}, "homo_lumo_gap_eV": {"r²SCAN+rVV10": 10.91, "HSE06-D3(BJ)": 11.49}}]}, "structures": {"about": "Positions in Å of the reacting groups and the atoms that hold them, with the vacuum along +z. The slab is periodic in its plane, so two bonded atoms may be printed a cell apart. The minima and saddles are r²SCAN+rVV10's.", "the path's start": "Si11 8.42 7.73 15.00; Si12 10.82 7.69 14.92; Si15 8.44 11.52 15.00; Si16 10.84 11.55 14.93; Si23 7.73 5.85 13.81; Si27 7.80 9.63 13.78; Si31 7.78 13.39 13.76; H145 7.91 7.75 16.40; H146 7.89 11.54 16.39", "the saddle": "Si11 8.46 7.79 14.88; Si12 10.82 7.69 14.88; Si15 8.45 11.46 14.98; Si16 10.82 11.55 14.91; Si23 7.72 5.84 13.84; Si27 7.77 9.65 13.70; Si31 7.77 13.37 13.81; H145 8.19 9.17 16.60; H146 8.18 9.98 16.62", "the path's end": "Si11 8.48 7.71 14.87; Si12 10.80 7.67 14.88; Si15 8.48 11.54 14.92; Si16 10.82 11.57 14.89; Si23 7.72 5.81 13.80; Si27 7.77 9.63 13.80; Si31 7.78 13.41 13.76; H145 8.06 9.29 17.64; H146 8.06 10.04 17.64"}, "notes_on_the_results": {"doubts": ["In at least one state a bare dimer is flat, with opposed spins, where the clean face's are buckled. ", "The products apart lie below the path's end, so the surface or the molecule has rearranged, and the desorption energy is no plain binding energy."]}, "run_times": ["relaxations with the learned potential PET-MAD and D3(BJ) (146 atoms): 68 s on 8 vCPUs (AMD EPYC).", "r²SCAN+rVV10 relaxation in our DFT code, with the learned potential PET-MAD choosing the steps, 6 runs (144 to 146 atoms): 183 to 899 s each on 16 vCPUs (AMD EPYC, Intel Xeon).", "r²SCAN+rVV10 single point in our DFT code, with a search for lower electronic states, 9 runs (144 to 146 atoms): 193 to 462 s each on 16 vCPUs (AMD EPYC).", "search for the step's paths with the learned potential PET-MAD and D3(BJ) (146 atoms): 710 s on 16 vCPUs (Intel Xeon).", "r²SCAN+rVV10 search for saddles and their ends in our DFT code, with the learned potential PET-MAD choosing the steps (146 atoms): 1,546 s on 16 vCPUs (AMD EPYC).", "r²SCAN+rVV10 relaxation of a molecule in our DFT code, with the learned potential PET-MAD choosing the steps (2 atoms): 18 s on 8 vCPUs (AMD EPYC).", "r²SCAN+rVV10 single point of a molecule in our DFT code, with a search for lower electronic states (2 atoms): 25 s on 8 vCPUs (AMD EPYC).", "rev-vdW-DF2 single point of a molecule in our DFT code, with a search for lower electronic states (2 atoms): 19 s on 8 vCPUs (Intel Xeon).", "RPBE single point of a molecule in our DFT code, with a search for lower electronic states (2 atoms): 17 s on 8 vCPUs (Intel Xeon).", "HSE06-D3(BJ) single point of a molecule in our DFT code, with a search for lower electronic states (2 atoms): 30 s on 8 vCPUs (Intel Xeon).", "rev-vdW-DF2 single point in our DFT code, with a search for lower electronic states (146 atoms): 261 s on 16 vCPUs (Intel Xeon).", "RPBE single point in our DFT code, with a search for lower electronic states (146 atoms): 153 s on 16 vCPUs (AMD EPYC).", "HSE06-D3(BJ) single point in our DFT code, with a search for lower electronic states (146 atoms): 18 s on one H200.", "rev-vdW-DF2 single points on 3 structures in our DFT code, with a search for lower electronic states (146 atoms): 631 s on 16 vCPUs (AMD EPYC).", "RPBE single points on 3 structures in our DFT code, with a search for lower electronic states (146 atoms): 797 s on 16 vCPUs (AMD EPYC).", "HSE06-D3(BJ) single points on 3 structures in our DFT code, with a search for lower electronic states (146 atoms): 56 s on one H200.", "r²SCAN+rVV10 force constants by finite differences in our DFT code, 4 runs (144 to 146 atoms): 1,615 to 3,647 s each on 16 vCPUs (AMD EPYC, Intel Xeon).", "r²SCAN+rVV10 force constants by finite differences in our DFT code (2 atoms): 41 s on 8 vCPUs (Intel Xeon)."]}